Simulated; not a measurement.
{"formula": "Al2SbAs", "space_group": "P-4m2", "property": "barrier to an ion's migration", "of": {"ion": "Al", "charge": 3, "mechanism": "vacancy", "path": "the easiest"}, "method": {"name": "r²SCAN+rVV10 in a supercell, on paths from nudged elastic bands in the learned potential PET-MAD", "program": "The DFT code, with UPET 0.3.1 and ASE 3.30 for the paths"}, "notes": ["The barrier is the least energy, above the lowest form of one isolated vacancy, at which the hops that were found join into an endless path. The energy to make the vacancy, its binding to other defects, and zero-point motion are left out.", "The supercell has 64 atoms and repeats every 11.8 Å, with the crystal's lattice held. The vacancy is made by removing Al³⁺, against a uniform background charge, so no polaron goes with it. A real vacancy may take a lower charge than that.", "The potential's own values come from structures that the learned potential PET-MAD relaxed and DFT didn't. The potential was trained on r²SCAN, and has no notion of charge.", "The limiting hop is that of DFT's path, and needn't be the one that sets the potential's own barrier.", "Fixed settings of the search for hops, unless a run says otherwise: BFGS relaxes the defect's forms to 0.015 eV/Å or for 150 steps, whichever comes first. A band starts with 5 to 9 images between its ends, and has springs of 1 eV/Å² and the improved tangent. FIRE moves it to 0.3 eV/Å or for 25 steps, and then, with its top image climbing and looser limits for the others, to 0.04 eV/Å or for 80 steps. A band that passes a resting place is split there. A top image that hasn't settled is then moved on its own, by BFGS. A hop is given up if its ends relax to other places, if over 0.12 eV/Å is left on its top image, or if an atom jumps over 2.2 Å between images. In a larger cell BFGS relaxes each form and saddle to 0.01 eV/Å or for 110 steps, with a saddle kept from moving along its band. Any band still running 120 minutes into the search is stopped, and so is any relaxation at 180 minutes.", "Fixed settings of DFT's correction of a hop: it takes up to 10 quasi-Newton steps, which start from the potential's force constants and move no atom over 0.2 Å. They end once the next is predicted to change the energy by under 0.02 eV, or 0.06 after the last that is allowed, and that change is added. A saddle whose first forces reach 0.15 eV/Å (rms) is also tested by a step off it, if any step is left.", "The values leave out spin–orbit coupling.", "The remaining notes are on the crystal's structure and ground state.", "Without spin–orbit coupling, a narrow gap in r²SCAN+rVV10 of a compound of Sb, Te, Hg or Tl can be too wide as well as too narrow.", "With spin–orbit coupling a gap in r²SCAN+rVV10 is usually too narrow, so it needn't be nearer the real one than the gap without."], "caution": "Some of these results are doubtful; see the notes after them.", "structure": {"cell": {"a": 4.177, "c": 5.92}, "sites": [["Al", "2g", 0, 0.5, 0.2692], ["Sb", "1a", 0, 0, 0], ["As", "1c", 0.5, 0.5, 0.5]], "relaxed_in": "r²SCAN+rVV10", "starting_structure": "an ordered model of a disordered alloy, made by putting other elements into a structure from the Materials Project or the Crystallography Open Database and relaxing it with the learned potential PET-OMat"}, "values": {"barrier_eV": 1.28, "path_crosses_the_crystal": "along a, or along a like direction in a separate row", "hops_calculated_in_DFT": [{"between": "two Al sites", "length_Å": 4.18, "direction": "along a", "saddle_above_the_lowest_form_eV": 1.28}, {"between": "two Al sites", "length_Å": 4.35, "direction": "along ⟨111⟩", "saddle_above_the_lowest_form_eV": 1.59}, {"between": "two Al sites", "length_Å": 4.02, "direction": "along ⟨111⟩", "saddle_above_the_lowest_form_eV": 1.8}, {"between": "two Al sites", "length_Å": 4.18, "direction": "along a", "saddle_above_the_lowest_form_eV": 2.21}], "neighbours_of_the_moving_ion": {"at_the_limiting_saddle": "1 As at 2.37 Å and 4 Sb at 2.78 to 3.01 Å", "nearest_other_atom_there": "Al at 3.40 Å", "nearest_As_there_had_they_not_moved": "2.10 Å", "nearest_As_when_it_is_on_its_lattice_site": "2 at 2.50 Å"}, "by_the_learned_potential_alone": {"barrier_without_size_correction_eV": 1.44, "energies_along_the_limiting_hop_without_size_correction_eV": [0.0, 0.16, 0.68, 1.37, 1.62, 1.62, 1.64, 1.49, 0.91, 0.25, 0.0], "limiting_hop_bows_by_Å": 0.8}}, "ground_state": {"method": "r²SCAN+rVV10", "program": "dft", "energy_above_hull_meV_per_atom": 37, "magnetic_order": "none"}, "notes_on_the_results": {"notes": ["The barrier isn't corrected for the strain between the defect and its periodic copies, which is often worth 0.1 eV. The potential's correction, from a cell of 256 atoms (20.5 Å), wasn't applied, since the potential is too far from r²SCAN+rVV10 here. By a sum over point charges, the charge's interaction with its copies makes the barrier too high by about 0.9 eV divided by the static permittivity, which wasn't calculated.", "On the potential's vacancy and saddle, r²SCAN+rVV10 found forces of 0.25 eV/Å (rms). Relaxing them in r²SCAN+rVV10 moved atoms by up to 0.39 Å. That took 1 step for the vacancy and 2 steps for the saddle.", "By the potential alone, on structures that it relaxed and with its size corrections, joining hops into one network in the ab plane takes 0.20 eV more than its own easiest path.", "Joining hops into one network in all three directions takes 1.84 eV with a size correction, by a calculation that rests partly on structures which only the potential relaxed.", "In the supercell the potential has 1.44 eV for the saddle that limits its own easiest path, and on the same structures, with no atom moved, a second potential, PET-OMat, has 1.30 eV.", "The search follows a limited number of forms and hops, and can miss a lower path. Of 6 candidate hops, 5 were followed to a saddle."]}, "run_times": {"this_property": ["The learned potential PET-MAD, relaxations and nudged elastic bands for a vacancy's hops (63 atoms, at least 5 paths, minima and saddles relaxed again with 255 atoms): 5.0 min on 16 vCPUs (AMD EPYC).", "The learned potential PET-MAD, finite-difference Hessian to precondition DFT's steps, 5 runs (63 atoms): 35 to 44 s each on 4 vCPUs (Intel Xeon), summing to 3.3 min.", "r²SCAN+rVV10 single point, 20 runs (63 atoms, 1 k-point, charged cell): 14 to 29 s each on 4 vCPUs (AMD EPYC), summing to 7.9 min.", "Together these used 2.1 vCPU-hours."]}}